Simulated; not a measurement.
{"formula": "Sc5Mg4Ga", "space_group": "P4/mmm", "property": "magnetic ground state among collinear orders", "method": {"name": "r²SCAN", "program": "dft", "known_error": "On metals with no moment on V to Ni or in an f shell in our tests, it told rightly whether a magnet has a net moment or is an antiferromagnet in 4 of 7, gave moments to 7 of 18 that have no magnetic order, and made weak magnets' moments several times too large. Its competing phases and elements may have used any of our builds. Put on one zero, their energies agreed within 0.13 meV per atom in nine of ten, but about one magnetic run in fifty ended in another state."}, "notes": ["The moments are spins alone, and a site's is that within a sphere whose radius is about 0.4 of its atom's shortest bond.", "A label such as Sc1 counts that element's sites, in the structure's order.", "The polarisation is averaged over about 0.1 eV."], "caution": "Some of these results are doubtful; see the notes after them.", "structure": {"cell": {"a": 3.515, "c": 17.989}, "sites": [["Sc", "1a", 0, 0, 0], ["Sc", "2g", 0, 0, 0.2073], ["Sc", "2g", 0, 0, 0.4126], ["Mg", "2h", 0.5, 0.5, 0.1037], ["Mg", "2h", 0.5, 0.5, 0.3086], ["Ga", "1d", 0.5, 0.5, 0.5]], "relaxed_in": "r²SCAN", "starting_structure": "a calculated one from the Alexandria database"}, "values": {"magnetic_order": "ferrimagnetic", "kind_of_order_is_decided_in_this_method": false, "net_moment_μB_per_formula_unit": 0.29, "magnetisation_T": 0.015, "site_moments_μB": {"Sc1": -0.25, "Sc2": [0.22, 0.19], "Sc3": [0.13, -0.13]}, "spin_polarisation_at_fermi_level_percent": 0, "list_of_orders": [{"order": "the ground state's order (spins opposed in none of the Sc1–Sc1 pairs at 3.52 Å, all of the Sc1–Sc2 pairs at 3.73 Å and none of the Sc2–Sc2 pairs at 10.53 Å)", "energy_meV_per_magnetic_atom": -0.3}, {"order": "spins opposed in none of the Sc1–Sc1 pairs at 3.52 Å, all of the Sc1–Sc2 pairs at 3.73 Å and all of the Sc2–Sc2 pairs at 10.53 Å", "energy_meV_per_magnetic_atom": 0.2}, {"order": "parallel spins (0.2 μB on only half of the Sc)", "energy_meV_per_magnetic_atom": 0.6}]}, "ground_state": {"method": "r²SCAN", "program": "dft", "energy_above_hull_meV_per_atom": 22}, "notes_on_the_results": {"notes": ["By their coarse meshes of k-points, the list's energies can be several meV off.", "The magnetic order is undecided, since the lowest states are too close to rank with confidence. One of them has a net moment of 0.9 μB per formula unit, and the values are for another. Spins are parallel out to 3.14 Å, and opposed in half of the Sc3–Sc3 pairs at 3.52 Å and in half of the Sc2–Sc3 pairs at 3.69 Å. DFT often gives a metal weak moments that the real one lacks, so this one's may not be real.", "This is the lowest state found from 14 collinear starts. The list's distances and energies, per Sc, are from rougher runs with fewer k-points, on the structure relaxed from parallel spins. With the full k-points, and relaxed only where that promised a gain, this state lies 1.7 meV per Sc below parallel spins. Relaxing this order promised next to no gain, so its structure is the one to which the parallel start relaxed. The list leaves out further states, from +0.8 up."]}}